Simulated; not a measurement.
{"formula": "BiMoF6", "space_group": "R-3", "property": "lattice thermal conductivity", "of": {"temperature_K": 300}, "method": {"name": "harmonic phonons by finite displacements in r²SCAN+U", "program": "Our DFT code for the forces and phonopy 4.13 for the interpolation, with our own scripts for the force constants and sums", "known_error": "In our tests of r²SCAN, 11 of 136 crystals with a measured structure had an imaginary mode, and in 7 crystals whose lowest mode was at 20i to 73i cm⁻¹, VASP's lay within 9 cm⁻¹ of it."}, "notes": ["Wavevectors q are in the reciprocal axes of the conventional cell.", "The vibrations are calculated without spin–orbit coupling, which can shift them with such heavy atoms.", "The remaining notes are on the crystal's structure and ground state.", "The gap in r²SCAN+U may be too narrow, but a U on Mo or W can also open a gap in a crystal that is really a metal.", "r²SCAN+U can choose the wrong magnetic order, or give one to a crystal that really has none."], "caution": "The crystal's structure or ground state is in some doubt; see the notes after the results.", "structure": {"cell": {"a": 5.388, "c": 15.496}, "sites": [["Bi", "3a", 0, 0, 0], ["Mo", "3b", 0, 0, 0.5], ["F", "18f", 0.0208, 0.3648, 0.2465]], "relaxed_in": "r²SCAN+U (U = 2.7 eV on Mo)", "starting_structure": "a calculated one from the Alexandria database"}, "values": {"conductivity_W_per_m_K": null}, "ground_state": {"method": "r²SCAN+U", "program": "our DFT code", "energy_above_hull_meV_per_atom": 56, "magnetic_order": "ferromagnetic", "kind_of_order_is_decided_in_this_method": false}, "notes_on_the_results": {"notes": ["No conductivity was calculated, since the Boltzmann equation needs every phonon to be real.", "There are imaginary modes at 1 of the 4 wavevectors that were calculated. The lowest calculated mode is 26i cm⁻¹ at q = (0, 1/2, 1). It has 37% of its kinetic energy on Bi, 33% on F and 30% on Mo. So the crystal would distort at 0 K, unless zero-point motion prevents it. Heat can make such a structure stable, which harmonic phonons can't show.", "The remaining notes are on the crystal's structure and ground state.", "The magnetic order is undecided, since the lowest states are too close to rank with confidence.", "The gap depends on the order: in r²SCAN+U and on the same k-points, another state, with opposed spins and no net moment, has a gap that is 0.25 eV wider."]}, "run_times": {"this_property": ["Our DFT code, r²SCAN+U single point, 11 runs (8 atoms, 128 k-points, spin-polarised): 13 to 30 s each on 4 vCPUs (AMD EPYC), summing to 4.7 min.", "Our DFT code, r²SCAN+U single point, 32 runs (16 atoms, 64 k-points, spin-polarised): 15 to 20 s each on 16 vCPUs (AMD EPYC), summing to 9.3 min.", "Our DFT code, PBEsol+U single point, 2 runs (8 atoms, spin-polarised): 6 s (81 k-points) and 12 s (320 k-points) on 4 vCPUs (AMD EPYC).", "Our DFT code, PBEsol+U relaxation (8 atoms, 81 k-points, spin-polarised, 6 steps): 11 s on 4 vCPUs (AMD EPYC).", "Our DFT code, PBEsol+U single point with band energies, 2 runs (8 atoms, 320 k-points, spin-polarised): 12 s (bands at 38 k-points) and 18 s (bands at 91 k-points) on 4 vCPUs (AMD EPYC).", "Our DFT code, PBEsol+U DFPT permittivity and Born charges with their ground state (8 atoms, 4×4×4 k-mesh, further k-points of its own for the field's response, spin-polarised): 13 s on 16 vCPUs (AMD EPYC).", "phonopy, phonon spectrum and thermal properties from given force constants (8 atoms): 3 s on 4 vCPUs (Intel Xeon).", "phonopy, phonon density of states from given force constants (8 atoms): 2 s on 4 vCPUs (Intel Xeon).", "Together these used 2.9 vCPU-hours."]}}